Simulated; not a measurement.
{"formula": "LaNi2Ga5", "space_group": "Immm", "property": "orbital make-up of the electronic states", "method": {"name": "r²SCAN, with Löwdin's projections of the states", "program": "our DFT code", "known_error": "In our tests on 61 crystals, our DFT code and VASP agreed within 0.05 eV on a centre and 1 point on a share nine times in ten, but another choice of orbitals often changes a share by 10 to 60% of itself, and typically moves a centre by 0.1 eV, or by 0.3 for an early metal's d and 0.7 for a metal's p."}, "notes": ["Our DFT code projects the states on free atoms' orbitals, made orthogonal by Löwdin's method, and our own script averages over energy, so counts and shares are approximate.", "A shell's centre is the mean energy of the middle 80% of its filled states, over all its element's atoms, and its marks are the means around their 10% and 90% points. Its count includes its share of the bonds, so a formally empty shell has one too.", "Energies are from the Fermi level, and states are counted down to −12 eV, or −17 for La 5d, Ga 4s and Ga 4p. A shell may have gaps between its marks, so its centre is a mean and needn't be a level. Weight in a distant band can pull a mark far out, and the centre too.", "Densities of states are of both spins, and are converged to about 5%, except beside narrow peaks and in dips. Those at the Fermi level are averaged over about 0.1 eV, so beside a steep edge they take in its tail.", "The rest of the states lies in shells that aren't named, such as most elements' outer s, or in no orbital, as between the atoms. Most metals' empty p shells aren't projected on, so their neighbours' counts and shares take in part of that weight.", "The d shell of La is wide enough to take in part of the neighbours' states, so its weight in the filled states and at the Fermi level can be too high.", "The f shell of La is empty in the free atom, so its count is mixed in from other states, and its weight in the filled states and at the Fermi level depends much on the projection."], "structure": {"cell": {"a": 4.021, "b": 6.897, "c": 9.697}, "sites": [["La", "2a", 0, 0, 0], ["Ni", "4j", 0.5, 0, 0.2662], ["Ga", "2d", 0.5, 0, 0.5], ["Ga", "8l", 0, 0.1916, 0.3423]], "relaxed_in": "r²SCAN", "starting_structure": "a calculated one, made by putting other elements into a structure from the Materials Project or the Crystallography Open Database and relaxing it with the learned potential PET-OMat"}, "values": {"filled_shells": {"La 5d": {"electrons_per_atom": 2.1, "centre_eV": -2.71, "lower_mark_eV": -7.2, "upper_mark_eV": -0.6}, "La 4f": {"electrons_per_atom": 0.2, "centre_eV": -1.59, "lower_mark_eV": -4.7, "upper_mark_eV": -0.2}, "Ni 3d": {"electrons_per_atom": 8.9, "centre_eV": -2.35, "lower_mark_eV": -3.6, "upper_mark_eV": -1.2}, "Ga 4s": {"electrons_per_atom": 1.1, "centre_eV": -6.75, "lower_mark_eV": -10.2, "upper_mark_eV": -2.8}, "Ga 4p": {"electrons_per_atom": 2.1, "centre_eV": -3.77, "lower_mark_eV": -8.6, "upper_mark_eV": -0.9}}, "states_at_the_fermi_level_per_eV_per_atom": 0.32, "mean_states_per_eV_per_atom_in_ranges_from_the_fermi_level": {"−1.5 to 0 eV": 0.5, "−0.3 to 0 eV": 0.29, "0 to 0.3 eV": 0.33, "0 to 1.5 eV": 0.33}, "shares_at_the_fermi_level_percent": {"Ga 4p": 41, "Ni 3d": 27, "La 5d": 15, "Ga 4s": 7, "La 4f": 4, "the rest": 5}, "states_at_the_fermi_level_per_eV_per_atom_of_its_element": {"La 5d": 0.4, "La 4f": 0.11, "Ni 3d": 0.35, "Ga 4s": 0.036, "Ga 4p": 0.21}}, "ground_state": {"method": "r²SCAN", "program": "our DFT code", "energy_above_hull_meV_per_atom": 7, "magnetic_order": "none"}, "notes_on_the_results": {"notes": ["Within 1.5 eV of the Fermi level the density of states, per eV and atom and averaged over about 0.1 eV, is highest (0.88) at −1.45 eV. Within 1.5 eV of the Fermi level it is lowest (0.27) at +1.20 eV."]}, "run_times": {"this_property": ["Our DFT code, r²SCAN single point with density of states (8 atoms, 10×10×10 k-mesh, 19×19×19 k-mesh for the density of states): 49 s on 16 vCPUs (AMD EPYC)."]}}